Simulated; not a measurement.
{"formula": "C15H12CdN4O4", "space_group": "P-1", "property": "refractive index and optical absorption", "method": {"name": "r²SCAN+rVV10 by independent particles, moved to HSE06's gap, without excitons, local fields, phonons or spin–orbit coupling", "program": "dft", "known_error": "In our tests on 54 crystals with direct gaps over 1.2 eV, it missed the refractive index measured below the gap by 3% on average, while Abbe numbers were about a quarter too high, and absorption near the edge was often only half the measured."}, "notes": ["Local fields, which are strong in a molecule or a molecular ion, would lower the index most along its bonds, and can halve the birefringence, though they hardly changed a carbonate's.", "Coordinates of k are in the reciprocal axes of the conventional cell.", "The remaining notes are on the crystal's structure and ground state.", "The gap in r²SCAN+rVV10 is typically 20 to 30% too narrow, by our tests."], "caution": "The crystal's structure or ground state is in some doubt; see the notes after the results.", "values": {"refractive_index_at_long_wavelengths": 1.76, "electronic_permittivity": 3.1, "refractive_index_at_589_nm": 1.8, "refractive_index_at_589_nm_by_polarisation": {"at 20° from a": 1.7, "at 32° from b": 1.82, "at 60° from c": 1.88}, "birefringence_at_long_wavelengths": 0.156, "birefringence_at_589_nm": 0.175, "abbe_number": 26, "onset_of_direct_absorption_at_1_per_μm_eV": 4.27, "onset_above_band_gap_eV": 0.03, "onset_of_direct_absorption_at_10_per_μm_eV": 4.89, "direct_absorption_at_589_nm_per_μm": 0, "efficiency_of_an_ideal_solar_cell_0.5_μm_thick_by_direct_absorption_percent": 0.0}, "structure": {"cell": {"a": 7.756, "b": 9.366, "c": 10.829, "alpha": 101.54, "beta": 104.4, "gamma": 104.11}, "sites": [["Cd", "2i", 0.2189, 0.3363, 0.3532], ["C", "2i", 0.0704, 0.4279, 0.8331], ["C", "2i", 0.1354, 0.1947, 0.7135], ["C", "2i", 0.1306, 0.8439, 0.8114], ["C", "2i", 0.1426, 0.347, 0.0404], ["C", "2i", 0.1619, 0.3925, 0.6297], ["C", "2i", 0.1783, 0.1613, 0.5984], ["C", "2i", 0.3218, 0.9257, 0.9087], ["C", "2i", 0.3365, 0.5657, 0.0462], ["C", "2i", 0.348, 0.0454, 0.0186], ["C", "2i", 0.3843, 0.5357, 0.1664], ["C", "2i", 0.3639, 0.891, 0.3917], ["C", "2i", 0.3815, 0.6827, 0.5045], ["C", "2i", 0.4219, 0.0417, 0.3878], ["C", "2i", 0.4407, 0.8474, 0.5035], ["C", "2i", 0.4747, 0.8801, 0.8907], ["O", "2i", -0.0014, 0.8999, 0.8149], ["O", "2i", 0.1074, 0.7174, 0.7305], ["O", "2i", 0.2409, 0.5918, 0.4112], ["O", "2i", 0.4751, 0.6433, 0.5976], ["N", "2i", 0.1271, 0.3426, 0.7322], ["N", "2i", 0.1819, 0.4443, 0.9668], ["N", "2i", 0.1945, 0.2857, 0.547], ["N", "2i", 0.2625, 0.399, 0.1614], ["H", "2i", 0.0268, 0.2419, 0.0024], ["H", "2i", 0.0754, 0.6281, 0.1777], ["H", "2i", 0.0833, 0.5407, 0.8172], ["H", "2i", 0.1072, 0.1265, 0.7799], ["H", "2i", 0.1625, 0.5051, 0.6206], ["H", "2i", 0.1977, 0.057, 0.5496], ["H", "2i", 0.228, 0.0776, 0.0335], ["H", "2i", 0.259, 0.8046, 0.3073], ["H", "2i", 0.3602, 0.0736, 0.3004], ["H", "2i", 0.3957, 0.6592, 0.0099], ["H", "2i", 0.4534, 0.787, 0.8051], ["H", "2i", 0.4952, 0.6039, 0.2563]], "relaxed_in": "r²SCAN+rVV10", "starting_structure": "a measured one from the Crystallography Open Database"}, "ground_state": {"method": "r²SCAN+rVV10", "program": "dft", "energy_above_hull_meV_per_atom": 195, "magnetic_order": "none"}, "notes_on_the_results": {"notes": ["Every transition is moved up by 0.83 eV, which makes the least direct gap 4.27 eV, as in HSE06. The band gap in HSE06 is 4.24 eV, and without phonons nothing is absorbed between the two.", "The transition across r²SCAN+rVV10's least direct gap, at a point near k = (0.27, 0.14, 0.27), is weak: its Kane energy 2|p|²/m is 0.05 eV, as a mean over polarisations. The first transition at that point whose mean Kane energy is 1 eV or more lies 0.89 eV higher.", "Some polarisation reaches 1 per μm at 4.27 eV, and at 4.55 eV all of them do, a spread of 0.27 eV. The first polarisation lies at 52° from c and the last at 31° from c, 75° apart.", "Up to 11 eV, the mean ε₂, smoothed by 0.1 eV, has peaks of 3.5 at 5.2 eV, 3.5 at 6.3 eV, 2.5 at 7.7 eV and 1.8 at 8.4 eV.", "The onsets share the error of HSE06's gap. In our tests on crystals other than halides to which it gave 4 to 6 eV, HSE06 missed 14 measured band gaps by 0.4 eV on average, nearly always too narrow, and 28 edges of absorption by as much, either way.", "The remaining notes are on the crystal's structure and ground state.", "Its volume ends 6% smaller than in the measured structure from which it began."]}, "run_times": {"this_property": ["HSE06 single point with band energies (72 atoms, 12 k-points, bands at 7 k-points): 40 s on 32 vCPUs (AMD EPYC).", "r²SCAN+rVV10 single point with independent-particle optics (72 atoms, 36 k-points, 309 bands, k·p interpolation between the k-points): 83 s on 16 vCPUs (AMD EPYC).", "r²SCAN+rVV10 single point with independent-particle optics (72 atoms, 36 k-points, 1 k-point for the optics, 100 empty bands): 50 s on 16 vCPUs (AMD EPYC).", "Together these used 57 vCPU-minutes."]}}